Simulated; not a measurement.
{"material": "amorphous SiO₂/largely crystalline HfO₂ with an oxide layer of 50% Lu and 50% Mo", "family": "dipole layers between amorphous silica and largely crystalline hafnia", "design": {"dopant": "Lu", "codopant": "Mo", "share": 50}, "added_cations_1e14_per_cm2": {"Lu": 3.63, "Mo": 3.63}, "method": "Learned potentials made this structure. NEP89 quenched the two films, and PET-MAD relaxed them, and then, with every mass set to 25 u, melted the middle of the stack at 5000 K, held it at 3200 K for 4.5 ps, cooled it to 1400 K in 9 ps and then to 100 K, and relaxed it. r²SCAN at 500 eV (PAW, Γ point, dipole correction) then relaxed it for up to 12 steps, towards 0.12 eV/Å. Atoms tagged 0 stayed where the potentials put them, and those tagged 2 moved as one body. The undoped stacks' and crystalline oxides' values were calculated beforehand in the DFT code, with the same PAW files. A threshold shift is the vacuum step of a blank, which is the same stack with a layer of HfO₂, less this stack's.", "check_against_measurements": "This method missed its check: for six elements, differences between mean shifts were 0.32 V off, where 0.25 was allowed and predicting no change gives 0.44. That supports a large change's direction, and not its size. The other quantities are unchecked. No measured shift was compared for Lu. No measured shift was compared for Mo.", "limits": "There is no silicon channel, gate metal or fixed charge, and the layer was put at the interface by hand. The potentials have no explicit long-range electrostatics. PET-MAD's energies favour large dipoles more than r²SCAN's do, so it probably exaggerates differences between layers. The slab's free faces can set its gap. The melt's height is fixed by an assumed volume for each oxide, which the added thickness mostly repeats.", "note": "This is one small glass. Its step scatters from glass to glass by 0.6 to 1.2 V, depending on the layer, so only the mean of many is a prediction. A state's shares are as the DFT code divides it among the atoms, and another division would give other shares.", "zero_of_the_shifts": "The blank only adds HfO₂ to HfO₂, which should shift nothing, yet its vacuum step lies 0.26 ± 0.05 V from that of the stack with no layer, for an unknown cause. So the zero of these shifts is unsure by about that much, and those from the blank were mostly more negative than the measured ones. This layer's mean shift is negative from the blank and positive from the stack with no layer, so the calculation doesn't show which way it moves a threshold.", "threshold_shift_of_all_cells_V": {"mean": -0.122, "standard_error": 0.081, "cells": 127, "mean_from_the_stack_with_no_layer": 0.147}, "r2SCAN": {"vacuum_step_hafnia_less_silica_eV": -1.528, "slab_gap_eV": 2.042, "highest_filled_state_shares": {"O": 0.94, "Si": 0.0, "Hf": 0.06, "Mo": 0.0, "Lu": 0.0}, "lowest_empty_state_shares": {"O": 0.37, "Si": 0.0, "Hf": 0.01, "Mo": 0.59, "Lu": 0.03}, "threshold_shift_V": 0.644, "largest_force_left_eV_per_angstrom": 0.565, "dopants": {"Lu": {"effective_coordination_number": 5.6, "oxygen_bond_angstrom": 2.226, "share_of_its_oxygens_on_Si": 0.29, "share_of_its_oxygens_on_Hf": 0.43}, "Mo": {"effective_coordination_number": 4.12, "oxygen_bond_angstrom": 1.813, "share_of_its_oxygens_on_Si": 0.11, "share_of_its_oxygens_on_Hf": 0.47}}, "Si_O_Si_bridges": 46, "oxygens_on_one_Si": 5, "O_O_bonds": 0}, "structure_from_the_learned_potentials": {"cell_angstrom": [10.5, 10.5, 30.0], "elements": "O Si O O O O Si O O O Si O O Si O O Si Si Si O O Si O O O Si Si O Si O O O Si O O Si Si O O Si O Si O Si O O O O Si Si O O Si O O Si O O Si O O O O O O O Si O O O Si O O O Hf O O O O O Hf O O Hf O O Hf O O O Hf O O O Hf O O O Hf O Hf O O O O O O O O O O O Hf O O Hf Hf Hf O O Hf O O Hf Hf Hf Hf Hf Hf Hf O O O Hf Hf Hf O O O O O O Hf O Mo O Lu O O Lu Lu O O O O O O O O Lu O O O O Mo O Mo Mo O O", "tags": "01001000101100110111010010110011010010011000100000010010000101110110111111221222111211221221211221211122211212222211212222212122211111112111121211111111111111111111111111", "positions_angstrom": [[7.891, 5.193, 6.57], [9.31, 1.79, 10.68], [6.822, 0.282, 8.3], [1.609, 0.13, 8.25], [2.084, 1.236, 10.413], [0.536, 1.276, 6.129], [8.693, 3.921, 7.234], [8.406, 7.182, 8.271], [2.843, 9.633, 11.761], [0.491, 7.145, 8.164], [8.886, 4.59, 10.36], [7.816, 1.763, 10.102], [2.058, 3.404, 5.62], [9.74, 7.282, 9.21], [9.641, 6.046, 10.335], [6.979, 8.864, 10.158], [4.563, 2.6, 8.509], [4.684, 0.763, 13.695], [3.245, 5.589, 12.082], [7.361, 4.534, 10.907], [5.439, 8.671, 8.003], [9.588, 9.364, 11.733], [3.94, 5.146, 5.481], [1.858, 6.798, 5.891], [2.891, 5.596, 10.455], [4.308, 0.776, 6.18], [6.078, 5.481, 11.098], [0.072, 9.094, 13.014], [6.03, 9.64, 9.154], [7.02, 7.79, 6.097], [5.336, 8.788, 12.208], [4.065, 1.356, 12.324], [7.302, 1.797, 8.566], [9.844, 8.589, 10.282], [4.41, 7.724, 5.736], [0.564, 7.515, 6.567], [6.807, 8.365, 11.688], [9.622, 7.086, 5.939], [4.414, 2.258, 5.431], [3.709, 1.035, 10.759], [9.558, 0.517, 11.653], [1.221, 1.483, 9.053], [6.127, 2.892, 8.606], [3.434, 6.524, 6.217], [4.834, 5.11, 12.107], [3.928, 3.719, 7.554], [5.436, 10.142, 5.823], [4.317, 1.161, 7.772], [8.194, 6.815, 6.691], [3.628, 3.622, 5.965], [8.135, 2.38, 7.282], [2.257, 4.862, 13.107], [0.884, 2.815, 6.549], [3.536, 6.479, 7.827], [10.164, 1.496, 9.351], [1.424, 10.497, 6.628], [8.848, 4.271, 8.795], [2.868, 0.084, 5.892], [5.616, 8.594, 6.386], [9.644, 3.338, 11.144], [0.703, 9.109, 6.31], [6.817, 6.773, 11.738], [3.218, 7.244, 12.526], [4.808, 10.422, 10.072], [10.112, 3.799, 6.461], [4.108, 2.472, 10.029], [3.903, 6.364, 9.396], [1.507, 2.741, 8.066], [5.392, 5.731, 9.632], [8.138, 8.933, 12.413], [3.882, 8.448, 11.535], [3.978, 7.862, 10.044], [1.221, 1.13, 18.662], [6.41, 8.625, 20.162], [10.178, 0.614, 23.039], [8.431, 9.998, 22.752], [10.244, 0.843, 20.889], [6.679, 9.676, 24.564], [8.429, 7.275, 22.56], [8.426, 2.025, 22.553], [10.21, 4.894, 19.112], [8.658, 3.681, 18.288], [8.384, 6.128, 19.133], [4.927, 8.529, 24.141], [10.185, 8.621, 20.617], [2.157, 5.889, 16.098], [1.427, 8.531, 24.145], [1.427, 4.752, 22.755], [4.867, 0.25, 18.733], [4.927, 9.999, 22.75], [8.427, 3.276, 24.139], [3.115, 3.383, 20.635], [8.428, 4.75, 22.753], [6.868, 3.58, 20.273], [8.295, 7.628, 20.408], [3.179, 1.984, 24.508], [3.182, 7.235, 24.517], [10.424, 6.086, 20.769], [6.678, 5.864, 23.044], [2.739, 0.706, 20.756], [10.159, 10.168, 19.195], [4.82, 3.656, 18.184], [4.925, 4.751, 22.754], [6.674, 7.236, 24.512], [6.677, 1.984, 24.507], [3.129, 6.102, 20.893], [1.45, 3.863, 18.756], [4.924, 7.276, 22.557], [3.297, 8.596, 20.199], [4.925, 2.025, 22.553], [10.174, 1.982, 24.512], [1.427, 10.0, 22.752], [3.177, 0.614, 23.038], [1.424, 7.278, 22.562], [8.645, 1.156, 18.939], [8.375, 2.381, 20.545], [8.429, 8.528, 24.143], [3.303, 4.653, 19.238], [3.176, 9.677, 24.565], [1.424, 2.027, 22.555], [4.926, 3.276, 24.139], [10.179, 9.675, 24.568], [10.175, 7.233, 24.521], [1.439, 7.552, 20.446], [10.177, 5.866, 23.047], [1.436, 2.332, 20.428], [1.426, 3.278, 24.141], [6.679, 0.613, 23.037], [3.176, 5.866, 23.046], [8.648, 1.984, 17.05], [1.274, 8.916, 18.607], [1.755, 6.397, 18.73], [6.983, 0.803, 20.857], [6.691, 4.941, 18.934], [4.89, 7.33, 20.507], [6.825, 10.387, 19.128], [6.677, 4.424, 24.566], [8.447, 9.077, 18.856], [6.866, 0.849, 17.262], [10.174, 6.211, 17.288], [4.944, 6.06, 18.961], [10.177, 4.423, 24.569], [2.971, 10.28, 19.059], [3.175, 4.424, 24.568], [1.354, 1.37, 16.428], [8.58, 1.035, 14.935], [2.146, 9.136, 13.721], [2.305, 2.685, 15.626], [8.59, 7.857, 15.521], [1.233, 4.393, 14.868], [9.694, 9.663, 15.066], [0.996, 8.328, 15.743], [7.142, 2.966, 15.919], [5.056, 1.962, 14.818], [9.608, 5.182, 14.845], [3.833, 10.119, 14.382], [2.989, 0.733, 17.064], [7.334, 5.595, 16.761], [6.312, 0.498, 13.439], [4.968, 1.851, 17.06], [6.652, 6.187, 20.907], [1.127, 0.352, 14.955], [3.392, 8.152, 17.146], [10.056, 0.262, 16.972], [8.838, 6.197, 16.09], [10.129, 3.446, 20.559], [1.879, 7.39, 17.045], [7.089, 1.964, 14.364], [7.519, 3.036, 13.156], [0.007, 2.749, 16.358]]}, "structure_after_r2SCAN": {"cell_angstrom": [10.5, 10.5, 30.0], "elements": "O Si O O O O Si O O O Si O O Si O O Si Si Si O O Si O O O Si Si O Si O O O Si O O Si Si O O Si O Si O Si O O O O Si Si O O Si O O Si O O Si O O O O O O O Si O O O Si O O O Hf O O O O O Hf O O Hf O O Hf O O O Hf O O O Hf O O O Hf O Hf O O O O O O O O O O O Hf O O Hf Hf Hf O O Hf O O Hf Hf Hf Hf Hf Hf Hf O O O Hf Hf Hf O O O O O O Hf O Mo O Lu O O Lu Lu O O O O O O O O Lu O O O O Mo O Mo Mo O O", "tags": "01001000101100110111010010110011010010011000100000010010000101110110111111221222111211221221211221211122211212222211212222212122211111112111121211111111111111111111111111", "positions_angstrom": [[7.891, 5.193, 6.57], [9.329, 1.808, 10.631], [6.822, 0.282, 8.3], [1.609, 0.13, 8.25], [2.019, 1.267, 10.441], [0.536, 1.276, 6.129], [8.693, 3.921, 7.234], [8.406, 7.182, 8.271], [2.998, 9.795, 11.564], [0.491, 7.145, 8.164], [8.902, 4.598, 10.353], [7.821, 1.783, 10.1], [2.058, 3.404, 5.62], [9.74, 7.282, 9.21], [9.644, 6.061, 10.339], [7.049, 8.891, 10.123], [4.563, 2.6, 8.509], [4.854, 0.782, 13.535], [3.278, 5.733, 12.058], [7.374, 4.529, 10.893], [5.439, 8.671, 8.003], [9.664, 9.391, 11.658], [3.94, 5.146, 5.481], [1.858, 6.798, 5.891], [2.909, 5.652, 10.444], [4.308, 0.776, 6.18], [6.112, 5.504, 11.08], [0.228, 9.115, 12.868], [6.03, 9.64, 9.154], [7.02, 7.79, 6.097], [5.447, 8.795, 12.161], [4.099, 1.428, 12.279], [7.302, 1.797, 8.566], [9.884, 8.612, 10.222], [4.41, 7.724, 5.736], [0.564, 7.515, 6.567], [6.916, 8.37, 11.644], [9.622, 7.086, 5.939], [4.414, 2.258, 5.431], [3.642, 0.953, 10.772], [9.582, 0.532, 11.604], [1.221, 1.483, 9.053], [6.127, 2.892, 8.606], [3.434, 6.524, 6.217], [4.861, 5.231, 12.112], [3.928, 3.719, 7.554], [5.436, 10.142, 5.823], [4.317, 1.161, 7.772], [8.194, 6.815, 6.691], [3.628, 3.622, 5.965], [8.135, 2.38, 7.282], [2.267, 5.077, 13.098], [0.884, 2.815, 6.549], [3.536, 6.479, 7.827], [10.149, 1.488, 9.292], [1.424, 10.497, 6.628], [8.848, 4.271, 8.795], [2.868, 0.084, 5.892], [5.616, 8.594, 6.386], [9.692, 3.346, 11.096], [0.703, 9.109, 6.31], [6.911, 6.782, 11.679], [3.277, 7.416, 12.402], [4.833, 10.366, 10.079], [10.112, 3.799, 6.461], [4.074, 2.388, 10.002], [3.938, 6.357, 9.372], [1.507, 2.741, 8.066], [5.418, 5.711, 9.612], [8.254, 8.911, 12.387], [4.031, 8.568, 11.385], [4.065, 7.869, 9.96], [1.559, 1.185, 18.239], [6.817, 8.625, 19.76], [10.565, 0.627, 22.579], [8.818, 10.01, 22.292], [10.628, 0.881, 20.459], [7.066, 9.688, 24.103], [8.816, 7.287, 22.1], [8.813, 2.037, 22.092], [10.565, 4.885, 18.66], [8.96, 3.691, 17.912], [8.811, 6.25, 18.384], [5.315, 8.541, 23.681], [10.57, 8.664, 20.222], [2.767, 5.99, 15.838], [1.814, 8.543, 23.684], [1.814, 4.764, 22.294], [5.239, 0.26, 18.367], [5.314, 10.012, 22.289], [8.814, 3.288, 23.678], [3.484, 3.418, 20.225], [8.816, 4.762, 22.292], [7.225, 3.622, 19.881], [8.743, 7.588, 19.91], [3.566, 1.996, 24.048], [3.57, 7.247, 24.057], [10.663, 6.151, 20.287], [7.065, 5.876, 22.583], [3.106, 0.727, 20.298], [10.516, 10.208, 18.8], [5.237, 3.697, 17.871], [5.313, 4.763, 22.293], [7.062, 7.248, 24.051], [7.064, 1.996, 24.046], [3.507, 6.124, 20.451], [1.844, 3.897, 18.319], [5.311, 7.288, 22.097], [3.67, 8.615, 19.782], [5.313, 2.037, 22.092], [10.561, 1.995, 24.051], [1.814, 10.012, 22.291], [3.564, 0.627, 22.577], [1.812, 7.29, 22.102], [8.971, 1.17, 18.549], [8.721, 2.431, 20.116], [8.816, 8.54, 23.683], [3.67, 4.696, 18.839], [3.564, 9.689, 24.104], [1.811, 2.039, 22.094], [5.313, 3.288, 23.678], [10.566, 9.687, 24.107], [10.562, 7.245, 24.06], [1.809, 7.612, 20.032], [10.564, 5.878, 22.586], [1.81, 2.368, 20.004], [1.813, 3.29, 23.68], [7.067, 0.625, 22.576], [3.564, 5.878, 22.585], [8.933, 1.972, 16.675], [1.636, 8.962, 18.222], [2.079, 6.449, 18.344], [7.34, 0.84, 20.435], [7.002, 4.952, 18.496], [5.28, 7.382, 20.055], [7.196, 10.365, 18.745], [7.064, 4.436, 24.106], [8.844, 9.087, 18.454], [7.23, 0.722, 16.855], [10.724, 5.711, 16.673], [5.287, 6.124, 18.517], [10.564, 4.435, 24.108], [3.344, 10.294, 18.616], [3.563, 4.436, 24.108], [1.687, 1.482, 16.1], [8.836, 0.991, 14.606], [2.333, 9.199, 13.559], [2.542, 2.87, 15.388], [8.87, 7.838, 15.576], [1.276, 4.601, 14.9], [9.92, 9.609, 14.897], [1.33, 8.327, 15.452], [7.365, 2.922, 15.662], [5.298, 1.969, 14.611], [9.509, 5.314, 14.477], [4.073, 10.095, 14.229], [3.347, 0.852, 16.69], [7.399, 5.518, 16.376], [6.457, 0.55, 13.132], [5.388, 1.87, 16.774], [7.11, 6.193, 20.377], [1.407, 0.44, 14.666], [3.805, 8.323, 16.883], [10.376, 0.297, 16.65], [9.004, 6.121, 15.955], [10.506, 3.468, 20.114], [2.339, 7.465, 16.721], [7.326, 1.918, 14.088], [7.749, 3.039, 12.936], [0.222, 2.78, 15.981]]}, "run_times": ["melt and quench of 2 cells with the learned potential PET-MAD, 64 runs (170 atoms): 2,502 to 6,261 s each on 4 vCPUs (AMD EPYC, Intel Xeon).", "r²SCAN relaxation, 128 runs (170 atoms): 121 to 1,230 s each on 16 vCPUs (AMD EPYC, Intel Xeon).", "HSE06 single point, 4 runs (170 atoms): 420 to 879 s each on 16 vCPUs (AMD EPYC)."]}